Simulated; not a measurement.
{"formula": "Fe2Pd8Si", "space_group": "C2/m", "property": "magnetocrystalline anisotropy and orbital moments", "method": {"name": "r²SCAN with spin–orbit coupling, in the projected form, by second variation, summed by tetrahedra", "program": "dft", "known_error": "On 20 ferromagnetic metals in our tests, given their measured structures and orders, it had the measured easy direction for 16 and the anisotropy constant within a factor of two for 10, but another order can reverse its sign. r²SCAN has no unique form for spins that can tilt. On 60 random magnets with small cells, in the DFT code but with smearing, older PAW data and coarser k-meshes, the spin–orbit part in its multicollinear form, which we trust less, differed from the projected form's by a median of 21%, and had the other sign for 6. In the projected form, second variation came within 10% of self-consistent runs for 56 of the 58 of those that had both."}, "notes": ["The anisotropy field is 2K/M, the magnetic hardness is √(K/μ₀M²), and the bound on the energy product is for a coercivity as large as that field.", "The anisotropy is for 0 K, and includes the dipolar energy. We haven't tested the orbital moments against measurements.", "An element's sites are numbered as they come in the structure.", "The remaining notes are on the crystal's structure and ground state.", "r²SCAN puts the magnetic metals Cr, Fe and Co too low in energy beside many of their compounds, so one that has been made can seem unstable, most of all where that element is among its competing phases.", "r²SCAN can give a metal moments that are too large, or that the real one lacks, and can choose the wrong order."], "structure": {"cell": {"a": 13.754, "b": 4.109, "c": 5.743, "beta": 102.28}, "sites": [["Fe", "4i", 0.2851, 0, 0.3386], ["Pd", "4i", 0.095, 0, 0.4465], ["Pd", "4i", 0.1667, 0, 0.9267], ["Pd", "4i", 0.3362, 0, 0.7753], ["Pd", "4i", 0.4653, 0, 0.235], ["Si", "2a", 0, 0, 0]], "relaxed_in": "r²SCAN", "starting_structure": "a calculated one from the Alexandria database"}, "values": {"anisotropy_constant_MJ_per_m3": 0.37, "anisotropy_energy_meV_per_magnetic_atom": 0.18, "easy_axis": "b", "hard_axis": "[−0.52 0 1]", "direction_is_clear_of_the_k_point_error": true, "anisotropy_field_T": 1.6, "magnetic_hardness_parameter": 1.14, "bound_on_the_energy_product_kJ_per_m3": 71, "spin_magnetisation_T": 0.6, "orbital_moments_μB": {"spins along b": {"Fe": 0.057, "Pd1": 0.014, "Pd2": 0.019, "Pd3": 0.034, "Pd4": 0.012}, "spins along [0.36 0 1]": {"Fe": 0.064, "Pd1": 0.021, "Pd2": 0.015, "Pd3": 0.027, "Pd4": 0.009}}}, "ground_state": {"method": "r²SCAN", "program": "dft", "energy_above_hull_meV_per_atom": 76, "magnetic_order": "ferromagnetic"}, "notes_on_the_results": {"notes": ["Spin–orbit coupling is added to the collinear state by second variation. In r²SCAN the spin moments within atomic spheres are Fe 3.48, Pd1 0.15, Pd2 0.19, Pd3 0.30, Pd4 0.09 μB. The magnetic atoms are taken to be those of Fe.", "The easiest direction is b. Spins along [0.36 0 1] cost 0.184 meV per magnetic atom more, and along [−0.52 0 1], the hardest, 0.357. The barrier between the first two is K = 0.371 MJ/m³, to within about 0.032 from the k-points and how they are summed.", "In meV per magnetic atom, the energy along [0.36 0 1] less that along b is made of +0.174 from spin–orbit coupling in second variation with smearing, −0.026 from removing the smearing and +0.036 from the dipolar fields between the atoms (without a sample's shape). Half the change in each element's spin–orbit energy is Fe +0.023, Pd +0.149, Si −0.001. That splits what two elements cause together equally between them, and would add up to the first part if second order were exact.", "Orbital moments are means over a site's atoms, projected on orthogonalised (Löwdin) atomic orbitals, in second variation, and positive where parallel to the atom's spin.", "The dipolar part is summed over the spin density of the run without spin–orbit coupling. It leaves out each atom's field on itself, taking an atom to be all the points that lie nearest to it.", "In its projected form, r²SCAN sees the spin density only along the direction that is being tested, so a tilt of the spins away from that direction has no exchange field.", "The finest k-mesh has 2,304 points. The directions' energies are summed on it by tetrahedra, which have no smearing but converge more slowly with the k-mesh. The density, the spin and orbital moments and the elements' shares have a Gaussian smearing of 0.1 eV. The PAW data and the cutoff, of 561 eV, are the defaults of the DFT code."]}, "run_times": {"this_property": ["r²SCAN single point (11 atoms, 288 k-points, spin-polarised): 35 s on 8 vCPUs (Intel Xeon).", "NumPy and SciPy, dipolar sum over the spin density: 6 s on 8 vCPUs (Intel Xeon).", "r²SCAN single point with force-theorem magnetic anisotropy, continued from the converged state (11 atoms, 288 k-points, 2,304-point k-mesh for the non-self-consistent bands, spin-polarised): 8.2 min on 8 vCPUs (Intel Xeon).", "Together these used 71 vCPU-minutes."]}}